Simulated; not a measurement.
{"material": "amorphous SiO₂/largely crystalline HfO₂ with an oxide layer of 50% Ba and 50% Sc", "family": "dipole layers between amorphous silica and largely crystalline hafnia", "design": {"dopant": "Sc", "codopant": "Ba", "share": 50}, "added_cations_1e14_per_cm2": {"Ba": 3.63, "Sc": 3.63}, "method": "Learned potentials made this structure. NEP89 quenched the two films, and PET-MAD relaxed them, and then, with every mass set to 25 u, melted the middle of the stack at 5000 K, held it at 3200 K for 4.5 ps, cooled it to 1400 K in 9 ps and then to 100 K, and relaxed it. r²SCAN at 500 eV (PAW, Γ point, dipole correction) then relaxed it for up to 12 steps, towards 0.12 eV/Å. Atoms tagged 0 stayed where the potentials put them, and those tagged 2 moved as one body. The undoped stacks' and crystalline oxides' values were calculated beforehand in the DFT code, with the same PAW files. A threshold shift is the vacuum step of a blank, which is the same stack with a layer of HfO₂, less this stack's.", "check_against_measurements": "This method missed its check: for six elements, differences between mean shifts were 0.32 V off, where 0.25 was allowed and predicting no change gives 0.44. That supports a large change's direction, and not its size. The other quantities are unchecked. No measured shift was compared for Ba. Measured with Sc alone, in other stacks: −0.05 V for a whole film of its oxide, with fixed charge taken out (Adachi et al., ECS Transactions 11(4), 157, 2007).", "limits": "There is no silicon channel, gate metal or fixed charge, and the layer was put at the interface by hand. The potentials have no explicit long-range electrostatics. PET-MAD's energies favour large dipoles more than r²SCAN's do, so it probably exaggerates differences between layers. The slab's free faces can set its gap. The melt's height is fixed by an assumed volume for each oxide, which the added thickness mostly repeats.", "note": "This is one small glass. Its step scatters from glass to glass by 0.6 to 1.2 V, depending on the layer, so only the mean of many is a prediction. A state's shares are as the DFT code divides it among the atoms, and another division would give other shares.", "zero_of_the_shifts": "The blank only adds HfO₂ to HfO₂, which should shift nothing, yet its vacuum step lies 0.26 ± 0.05 V from that of the stack with no layer, for an unknown cause. So the zero of these shifts is unsure by about that much, and those from the blank were mostly more negative than the measured ones.", "threshold_shift_of_all_cells_V": {"mean": -0.88, "standard_error": 0.081, "cells": 128, "mean_from_the_stack_with_no_layer": -0.615}, "r2SCAN": {"vacuum_step_hafnia_less_silica_eV": -0.429, "slab_gap_eV": 4.158, "highest_filled_state_shares": {"O": 0.95, "Si": 0.0, "Hf": 0.04, "Sc": 0.0, "Ba": 0.0}, "lowest_empty_state_shares": {"O": 0.43, "Si": 0.0, "Hf": 0.54, "Sc": 0.02, "Ba": 0.01}, "threshold_shift_V": -0.994, "largest_force_left_eV_per_angstrom": 0.243, "dopants": {"Ba": {"effective_coordination_number": 5.83, "oxygen_bond_angstrom": 2.792, "share_of_its_oxygens_on_Si": 0.6, "share_of_its_oxygens_on_Hf": 0.48}, "Sc": {"effective_coordination_number": 5.17, "oxygen_bond_angstrom": 2.105, "share_of_its_oxygens_on_Si": 0.47, "share_of_its_oxygens_on_Hf": 0.59}}, "Si_O_Si_bridges": 42, "oxygens_on_one_Si": 12, "O_O_bonds": 0}, "structure_from_the_learned_potentials": {"cell_angstrom": [10.5, 10.5, 29.0], "elements": "O O Si O O O O O O Si Si O Si Si Si O O O Si O O O Si O O O Si Si O O Si O O O Si O Si O O Si O O O O O Si O Si O Si Si O O Si Si Si O O O O O Si O O O O Si Si O O O O Hf Hf O Hf O O Hf O Hf O O Hf Hf O Hf O Hf O O O O O O Hf O O O O O Hf O Hf O O Hf Hf O O Hf O O O O O O O O O Hf O O O O Hf O O Hf Hf Hf O O Hf O Hf Hf O O O O O Hf O O Sc O Sc O Ba Sc O O O O Ba Sc O Ba O O Ba", "tags": "100001000111110101000100000111101001000111011101100111001001000100101010111212121111222121222211111122111121212122212122121122121111222222221122111111111111111111", "positions_angstrom": [[5.002, 4.315, 10.06], [2.27, 1.735, 8.326], [4.449, 5.534, 6.128], [8.019, 7.15, 5.135], [8.524, 3.012, 6.36], [0.116, 5.022, 10.443], [5.318, 6.712, 5.387], [0.569, 9.319, 8.575], [6.514, 10.289, 7.626], [3.021, 0.798, 9.476], [4.904, 6.621, 15.505], [5.967, 8.715, 9.806], [1.518, 2.133, 11.446], [0.557, 10.214, 15.291], [6.81, 8.898, 8.443], [8.179, 3.131, 13.493], [5.598, 1.404, 5.762], [8.349, 9.013, 9.064], [6.651, 0.181, 6.027], [6.735, 7.722, 7.333], [9.37, 0.597, 7.779], [2.663, 3.272, 11.084], [8.494, 4.187, 7.472], [1.124, 5.967, 8.251], [9.398, 8.479, 6.826], [2.342, 7.92, 7.104], [1.857, 1.486, 6.738], [9.819, 3.64, 10.086], [4.426, 1.25, 10.187], [4.34, 8.144, 15.31], [7.385, 3.432, 12.139], [7.057, 4.287, 8.173], [4.152, 5.117, 12.379], [2.818, 5.676, 6.034], [5.484, 4.293, 8.517], [2.05, 0.703, 10.804], [4.62, 2.615, 6.26], [8.17, 0.663, 5.591], [8.886, 5.684, 7.056], [6.116, 8.774, 11.441], [5.802, 6.534, 16.893], [5.31, 7.39, 11.913], [1.88, 10.378, 6.506], [1.208, 8.372, 19.182], [0.191, 2.4, 10.553], [1.244, 6.121, 9.884], [4.791, 5.529, 7.723], [3.632, 4.546, 10.931], [5.322, 10.111, 11.998], [1.972, 9.331, 7.739], [1.638, 6.504, 6.784], [8.407, 3.663, 10.876], [2.154, 10.383, 14.879], [5.528, 5.942, 12.678], [9.27, 1.555, 6.456], [6.573, 7.714, 5.713], [0.92, 7.415, 10.756], [0.367, 1.914, 6.179], [4.869, 4.063, 5.528], [6.31, 2.22, 11.82], [4.868, 2.918, 7.862], [9.285, 6.987, 6.174], [3.149, 9.836, 8.731], [6.754, 4.99, 12.178], [9.59, 3.572, 8.5], [6.321, 9.27, 5.241], [4.972, 1.238, 11.758], [9.541, 9.507, 8.082], [10.25, 9.263, 14.2], [3.066, 2.214, 5.941], [2.778, 5.697, 10.214], [0.346, 6.641, 5.783], [4.397, 6.313, 18.829], [8.327, 4.623, 19.703], [10.102, 3.45, 19.171], [3.113, 0.613, 22.327], [6.575, 0.491, 20.278], [8.363, 9.704, 21.849], [4.963, 10.076, 19.293], [6.612, 7.299, 23.862], [10.153, 2.327, 17.393], [1.378, 3.729, 15.088], [10.279, 5.777, 20.185], [3.161, 2.305, 17.913], [10.113, 5.86, 22.339], [3.109, 4.486, 23.812], [8.366, 3.196, 23.435], [6.406, 5.368, 20.234], [4.864, 8.447, 23.433], [9.802, 5.822, 14.185], [1.364, 6.976, 22.046], [4.862, 1.731, 22.042], [4.864, 6.978, 22.044], [3.111, 9.737, 23.795], [4.712, 4.333, 18.342], [8.272, 0.014, 19.356], [8.274, 6.159, 18.41], [8.714, 1.146, 17.832], [3.778, 2.32, 16.056], [8.246, 8.093, 16.052], [10.112, 7.298, 23.861], [3.113, 5.86, 22.339], [3.203, 0.262, 20.267], [1.499, 4.279, 19.746], [8.791, 8.618, 18.919], [3.446, 9.868, 17.866], [6.612, 5.863, 22.336], [5.272, 3.369, 19.967], [10.117, 2.046, 23.855], [7.147, 3.145, 19.187], [8.363, 8.45, 23.434], [0.668, 9.222, 16.606], [8.368, 4.455, 21.856], [1.367, 1.73, 22.037], [1.359, 9.702, 21.848], [1.406, 1.289, 18.108], [6.615, 9.742, 23.805], [5.38, 8.002, 19.19], [4.868, 9.703, 21.849], [10.118, 4.488, 23.813], [1.444, 10.246, 19.55], [3.113, 2.043, 23.862], [3.04, 3.049, 19.97], [3.067, 6.92, 17.511], [4.859, 4.452, 21.856], [4.862, 3.196, 23.437], [0.288, 6.357, 17.081], [6.614, 4.489, 23.807], [10.21, 7.178, 18.748], [7.205, 7.871, 17.713], [2.688, 8.603, 16.489], [2.954, 5.789, 20.136], [8.362, 6.979, 22.044], [10.115, 0.611, 22.329], [6.613, 2.049, 23.858], [1.363, 8.446, 23.433], [6.613, 0.613, 22.33], [3.116, 7.296, 23.865], [10.112, 9.74, 23.804], [8.364, 1.73, 22.042], [10.137, 0.422, 20.17], [1.948, 4.035, 17.781], [1.366, 3.195, 23.435], [1.363, 4.451, 21.854], [6.666, 9.817, 17.98], [9.931, 3.841, 14.5], [1.145, 2.101, 12.979], [2.607, 2.025, 14.446], [10.368, 1.144, 15.568], [7.756, 10.042, 14.456], [2.024, 5.364, 16.101], [3.994, 1.61, 12.969], [9.12, 3.595, 16.278], [5.895, 6.299, 14.211], [7.54, 8.773, 12.143], [6.361, 3.547, 16.468], [10.191, 7.378, 15.414], [3.932, 5.347, 15.499], [2.43, 8.578, 12.75], [4.908, 1.675, 18.716], [1.745, 7.276, 15.047], [9.142, 6.806, 11.928]]}, "structure_after_r2SCAN": {"cell_angstrom": [10.5, 10.5, 29.0], "elements": "O O Si O O O O O O Si Si O Si Si Si O O O Si O O O Si O O O Si Si O O Si O O O Si O Si O O Si O O O O O Si O Si O Si Si O O Si Si Si O O O O O Si O O O O Si Si O O O O Hf Hf O Hf O O Hf O Hf O O Hf Hf O Hf O Hf O O O O O O Hf O O O O O Hf O Hf O O Hf Hf O O Hf O O O O O O O O O Hf O O O O Hf O O Hf Hf Hf O O Hf O Hf Hf O O O O O Hf O O Sc O Sc O Ba Sc O O O O Ba Sc O Ba O O Ba", "tags": "100001000111110101000100000111101001000111011101100111001001000100101010111212121111222121222211111122111121212122212122121122121111222222221122111111111111111111", "positions_angstrom": [[4.98, 4.317, 10.037], [2.27, 1.735, 8.326], [4.449, 5.534, 6.128], [8.019, 7.15, 5.135], [8.524, 3.012, 6.36], [0.056, 5.001, 10.45], [5.318, 6.712, 5.387], [0.569, 9.319, 8.575], [6.514, 10.289, 7.626], [3.018, 0.786, 9.465], [5.143, 6.152, 15.393], [5.995, 8.674, 9.806], [1.536, 2.119, 11.386], [0.884, 9.625, 14.936], [6.81, 8.898, 8.443], [8.098, 2.954, 13.44], [5.598, 1.404, 5.762], [8.352, 9.009, 9.055], [6.651, 0.181, 6.027], [6.735, 7.722, 7.333], [9.37, 0.597, 7.779], [2.681, 3.256, 11.063], [8.494, 4.187, 7.472], [1.124, 5.967, 8.251], [9.398, 8.479, 6.826], [2.342, 7.92, 7.104], [1.857, 1.486, 6.738], [9.835, 3.582, 10.072], [4.441, 1.222, 10.107], [4.537, 7.647, 15.29], [7.376, 3.246, 12.047], [7.057, 4.287, 8.173], [4.195, 5.12, 12.341], [2.818, 5.676, 6.034], [5.484, 4.293, 8.517], [2.067, 0.686, 10.791], [4.62, 2.615, 6.26], [8.17, 0.663, 5.591], [8.886, 5.684, 7.056], [6.161, 8.766, 11.454], [6.128, 5.96, 16.71], [5.486, 7.282, 11.869], [1.88, 10.378, 6.506], [1.639, 7.852, 18.657], [0.298, 2.374, 10.387], [1.194, 6.081, 9.881], [4.791, 5.529, 7.723], [3.629, 4.528, 10.921], [5.185, 9.994, 11.917], [1.972, 9.331, 7.739], [1.638, 6.504, 6.784], [8.445, 3.362, 10.829], [2.42, 9.819, 14.44], [5.673, 5.798, 12.555], [9.27, 1.555, 6.456], [6.573, 7.714, 5.713], [0.889, 7.404, 10.692], [0.367, 1.914, 6.179], [4.869, 4.063, 5.528], [6.251, 2.093, 11.762], [4.868, 2.918, 7.862], [9.285, 6.987, 6.174], [3.149, 9.836, 8.731], [6.808, 4.818, 11.955], [9.59, 3.572, 8.5], [6.321, 9.27, 5.241], [4.917, 1.125, 11.691], [9.541, 9.507, 8.082], [10.474, 8.69, 13.926], [3.066, 2.214, 5.941], [2.731, 5.689, 10.269], [0.346, 6.641, 5.783], [4.86, 5.705, 18.658], [8.694, 4.016, 19.397], [10.416, 2.931, 18.799], [3.463, -0.022, 22.012], [6.951, -0.142, 19.942], [8.713, 9.07, 21.534], [5.336, 9.541, 18.976], [6.962, 6.665, 23.547], [10.628, 2.013, 16.926], [1.346, 3.145, 15.216], [10.648, 5.201, 19.895], [3.479, 1.505, 17.659], [10.463, 5.226, 22.024], [3.459, 3.852, 23.497], [8.716, 2.561, 23.12], [6.713, 4.804, 19.878], [5.214, 7.813, 23.118], [10.072, 5.406, 13.87], [1.714, 6.342, 21.731], [5.212, 1.097, 21.727], [5.213, 6.344, 21.729], [3.461, 9.102, 23.48], [5.088, 3.767, 18.054], [8.647, -0.404, 18.896], [8.631, 5.649, 18.188], [9.221, 0.642, 17.36], [3.87, 1.752, 15.777], [8.564, 7.512, 15.822], [10.461, 6.664, 23.546], [3.463, 5.225, 22.024], [3.554, -0.321, 19.93], [1.894, 3.668, 19.454], [9.165, 8.152, 18.596], [3.769, 9.492, 17.512], [6.962, 5.228, 22.021], [5.627, 2.751, 19.637], [10.467, 1.412, 23.54], [7.549, 2.482, 19.011], [8.713, 7.816, 23.118], [0.922, 8.695, 16.281], [8.718, 3.82, 21.541], [1.717, 1.096, 21.722], [1.708, 9.068, 21.533], [1.641, 0.676, 17.859], [6.965, 9.108, 23.49], [5.769, 7.505, 18.862], [5.218, 9.069, 21.534], [10.468, 3.854, 23.498], [1.749, 9.692, 19.274], [3.463, 1.408, 23.547], [3.412, 2.401, 19.657], [3.436, 6.256, 17.362], [5.208, 3.818, 21.541], [5.212, 2.561, 23.122], [0.6, 5.782, 16.883], [6.963, 3.855, 23.492], [10.528, 6.639, 18.516], [7.553, 7.326, 17.49], [2.882, 7.968, 16.484], [3.327, 5.153, 19.855], [8.712, 6.345, 21.729], [10.465, -0.023, 22.014], [6.963, 1.415, 23.543], [1.713, 7.812, 23.118], [6.963, -0.021, 22.015], [3.465, 6.662, 23.55], [10.462, 9.106, 23.489], [8.714, 1.096, 21.727], [10.443, -0.164, 19.875], [2.256, 3.316, 17.525], [1.716, 2.561, 23.12], [1.713, 3.817, 21.538], [7.061, 9.327, 17.545], [10.085, 3.45, 14.148], [1.013, 2.184, 12.881], [2.517, 1.516, 14.329], [10.833, 0.621, 15.193], [8.135, 9.86, 14.924], [2.349, 4.794, 15.974], [3.87, 1.542, 12.815], [9.262, 3.062, 15.942], [6.143, 6.006, 14.077], [7.548, 8.886, 12.192], [6.555, 3.193, 15.949], [10.486, 6.835, 15.196], [4.252, 4.811, 15.281], [2.703, 7.993, 12.616], [5.326, 1.088, 18.368], [2.053, 6.681, 14.931], [9.209, 6.994, 11.955]]}, "run_times": ["melt and quench of 2 cells with the learned potential PET-MAD, 64 runs (162 atoms): 1,989 to 7,762 s each on 4 vCPUs (AMD EPYC, Intel Xeon).", "r²SCAN relaxation, 128 runs (162 atoms): 109 to 644 s each on 16 vCPUs (AMD EPYC, Intel Xeon).", "HSE06 single point, 4 runs (162 atoms): 524 to 730 s each on 16 vCPUs (AMD EPYC)."]}